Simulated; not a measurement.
{"material": "Yb₃Ge₅ on Ga₂AsP(110)", "family": "semiconductors under one contact", "design": {"semiconductor": "Ga2AsP", "face": "(110)", "contact": "Yb3Ge5"}, "name": "Yb₃Ge₅ on Ga₂AsP(110)", "semiconductor": "Ga2AsP", "semiconductor_face": "(110)", "contact": "Yb3Ge5", "contact_structure": "AlB₂ type with ordered vacancies", "contact_space_group": "P-62m", "spin": "none, so any magnetic order is left out", "terminating_element": null, "segregated_element": null, "method": "Periodic cells of alternating semiconductor and contact, each with two interfaces and its own orientation of the contact, which takes the strain. The learned potential PET-MAD chose each cell's endings and arrangement. Our DFT code then relaxed all but the semiconductor's middle in r²SCAN (with that build's own PAW datasets, at 480 eV). That build's own runs of the bulk crystals set its energies and levels against tables of the crystals' lattices, energies of formation and HSE06 band edges. Those tables and the comparison with measurements were made beforehand, with older builds of our DFT code. A barrier joins r²SCAN's Fermi level to the bulk's HSE06 band edges through the electrostatic potential in that middle, with spin–orbit coupling in the valence edge. It and the interface energy are means of the cell's two interfaces. The interface energy is against the bulk semiconductor and the strained contact, whose strain energy is r²SCAN's, at the chemical potentials given, which are in the middle of any range that is left free, and against the pure element for any added atoms. What any stress in that crystal adds to their difference is taken out. The comparison with measurements doesn't test that strain energy. The interface energy with no reservoir has each cell at the potentials that favour it least, of those that the two crystals allow with the difference between the two mixed elements held as given. A relaxation has settled once its forces are under 0.12 eV/Å and the next step promises under 0.03 eV, or once they are under 0.35 eV/Å and two steps have gained under 0.03 eV.", "check_against_measurements": {"summary": "The calculated electron barriers were compared with 84 published values, for cleanly laid metals and a few silicides on 16 semiconductors, and their difference between two semiconductors under one contact was 0.42 eV off (root mean square), or 0.38 eV without two partly finished cases. Diamond, SiC, GaN and ZnO were then set aside, as their barriers had been 0.6 to 1.2 eV off in separate checks of changing the contact, and on the other eleven it was 0.30 eV off, against 0.58 eV for predicting none, with barriers that were 0.16 eV too low on average, and nearly 0.4 eV on ZnS, ZnTe and CdTe. The difference between two contacts on one III–V crystal was worse than predicting none, and so was that between two nitrides or other such compounds on Si or Ge. On Ge, counting a later comparison, six of the seven contacts that were calculated under 0.35 eV measure 0.49 to 0.60. The ordered alloys, InAs, GaSb, AlSb, AlP, BP, BAs, BeTe, CdSe, the polar faces of CdS, compound contacts on any of these but Si and Ge, hole barriers, interface energies and the effect of changing the face are unchecked.", "properties": {"electron barrier": {"bar": "missed, with an error in a change of 0.42 eV, against a bar of 0.40 and 1.50 for predicting no change, once two partly finished cases are counted", "least_change_taken_as_resolved": "0.45 eV"}}, "failed": {"a barrier's change between two contacts on one III–V crystal": "an error in a change of 0.22 eV, against a bar of 0.40 and 0.17 for predicting no change", "a barrier's change between two nitrides or other such compounds on Si or Ge": "an error in a change of 0.36 eV, against a bar of 0.40 and 0.26 for predicting no change"}}, "notes": ["arsenic's chemical potential is against its layers as r²SCAN relaxed them, which lie much further apart than in grey arsenic", "every interface is clean and at 0 K; the search lets the outer 3 to 4 Å of each crystal mix, which for a reactive metal can take up most or all of the contact, as that may be only 11 Å thick", "the search is short and can miss the lowest arrangement, and the barriers have no image lowering or band bending", "the k-mesh is shifted to leave out the zone's centre, so states at a band's very edge aren't sampled; a negative barrier means that the Fermi level lies in the band, and its size is rough", "VASP supplied the band edges' small steps from the k-mesh to the true extrema, and the spin–orbit shift", "the two mixed elements' chemical potentials differ as the energies of formation of GaAs and GaP do, or as nearly as the contact allows", "Ga₂AsP is an ordered crystal, which stands for the alloy with equal parts"], "caution": "Some of these results are doubtful; see the notes after them.", "electron_barrier_eV": 0.76, "hole_barrier_eV": 1.05, "hse06_band_gap_eV": 1.81, "interface_energy_J_per_m2": -0.16, "interface_energy_with_no_reservoir_J_per_m2": 0.61, "values_are": "means over the cells", "cells_without_a_result": 0, "barrier_standard_error_eV": 0.18, "barrier_standard_error_is": "from the difference between a cell's two interfaces", "chemical_potentials_against_the_elements_eV": {"Ga": -0.44, "As": -0.44, "P": -0.59, "Yb": -0.88, "Ge": -0.53}, "cells": [{"contact_face": "(11-20)", "contact_strains_percent": [-6.0, -6.5], "area_angstrom2": 87.4, "formula": "As28Ga49Ge30P24Yb26", "electron_barrier_eV": 0.76, "hole_barrier_eV": 1.05, "interface_energy_J_per_m2": -0.16, "rough_electron_barriers_at_the_semiconductors_upper_and_lower_faces_from_the_field_in_its_middle_eV": [0.58, 0.94], "k_mesh": [4, 2, 1], "largest_force_eV_per_angstrom": 0.088, "relaxation_settled": true, "thickest_mixed_layer_angstrom": 2.0, "contact_atoms": 56, "contact_atoms_over_3.6_angstrom_from_the_semiconductors": 39, "structure_from_the_learned_potential": {"lattice_angstrom": [[7.861, 0.0, 0.0], [0.0, 11.122, 0.0], [-3.867, -1.514, 40.728]], "species": ["Ge", "Ge", "Ge", "Ge", "Ge", "Ge", "Ge", "Ge", "Ge", "Ge", "Yb", "Yb", "Yb", "Yb", "Yb", "Yb", "Yb", "As", "As", "As", "As", "Ga", "Ga", "P", "P", "Ga", "Ga", "P", "Ga", "Ga", "P", "Ga", "Ga", "Ga", "Ga", "As", "As", "As", "As", "Ga", "P", "Ga", "P", "Ga", "P", "Ga", "P", "As", "Ga", "As", "Ga", "As", "Ga", "As", "Ga", "Ga", "P", "Ga", "P", "Ga", "P", "Ga", "P", "As", "Ga", "As", "Ga", "As", "Ga", "As", "Ga", "Ga", "P", "Ga", "P", "Ga", "P", "Ga", "P", "As", "Ga", "As", "Ga", "As", "Ga", "As", "Ga", "Ga", "P", "Ga", "P", "Ga", "P", "Ga", "P", "As", "As", "As", "Ga", "As", "Ga", "Ga", "Ga", "Ga", "P", "Ga", "P", "Ga", "Ga", "P", "P", "Yb", "Ga", "Ga", "Ga", "As", "As", "As", "Yb", "Yb", "As", "Yb", "Yb", "Yb", "Yb", "Ge", "Ge", "Ge", "Ge", "Ge", "Ge", "Ge", "Ge", "Ge", "Ge", "Yb", "Yb", "Yb", "Yb", "Yb", "Yb", "Ge", "Ge", "Ge", "Ge", "Ge", "Ge", "Ge", "Ge", "Ge", "Ge", "Yb", "Yb", "Yb", "Yb", "Yb", "Yb"], "cartesian_positions_angstrom": [[3.94, 5.236, -16.585], [0.01, 5.245, -16.604], [0.013, 9.495, -16.805], [3.929, 9.513, -16.822], [3.94, 0.902, -16.169], [0.007, 0.894, -16.157], [1.972, 1.876, -14.968], [7.781, 7.39, -15.14], [4.023, 7.394, -15.13], [5.9, 1.8, -14.883], [5.913, 4.727, -14.429], [5.897, 9.928, -14.536], [1.974, 9.804, -14.442], [1.974, 5.015, -14.244], [0.142, 1.612, -12.57], [3.796, 1.617, -12.563], [5.894, 7.332, -12.272], [3.952, 4.642, -12.018], [-0.0, 4.635, -12.014], [4.007, 9.729, -12.051], [7.797, 9.724, -12.055], [1.973, 8.615, -11.416], [5.903, 3.504, -11.304], [1.972, 1.379, -10.046], [5.905, 1.46, -9.987], [3.893, 11.07, -9.893], [0.057, 11.065, -9.897], [1.973, 7.017, -9.742], [3.958, 5.687, -9.756], [7.848, 5.687, -9.756], [5.903, 6.979, -9.562], [1.971, 2.628, -7.984], [5.902, 2.733, -7.886], [1.972, 8.354, -7.788], [5.902, 8.313, -7.709], [7.844, 9.763, -7.848], [3.958, 9.763, -7.846], [0.046, 4.114, -7.904], [3.897, 4.114, -7.906], [7.871, 0.075, -5.882], [5.898, 6.912, -5.834], [7.873, 5.573, -5.916], [5.898, 1.4, -5.91], [3.925, 0.075, -5.881], [1.967, 6.943, -5.892], [3.922, 5.573, -5.916], [1.967, 1.402, -5.924], [7.861, 9.732, -3.931], [5.896, 8.293, -3.931], [7.861, 4.171, -3.931], [5.896, 2.732, -3.931], [3.93, 9.732, -3.931], [1.965, 8.293, -3.931], [3.93, 4.171, -3.931], [1.965, 2.732, -3.931], [7.861, 0.049, -1.965], [5.896, 6.951, -1.965], [7.861, 5.61, -1.965], [5.896, 1.39, -1.965], [3.93, 0.049, -1.965], [1.965, 6.951, -1.965], [3.93, 5.61, -1.965], [1.965, 1.39, -1.965], [7.861, 9.732, 0.0], [5.896, 8.293, 0.0], [7.861, 4.171, 0.0], [5.896, 2.732, 0.0], [3.93, 9.732, 0.0], [1.965, 8.293, 0.0], [3.93, 4.171, 0.0], [1.965, 2.732, 0.0], [7.861, 0.049, 1.965], [5.896, 6.951, 1.965], [7.861, 5.61, 1.965], [5.896, 1.39, 1.965], [3.93, 0.049, 1.965], [1.965, 6.951, 1.965], [3.93, 5.61, 1.965], [1.965, 1.39, 1.965], [7.861, 9.732, 3.931], [5.896, 8.293, 3.931], [7.861, 4.171, 3.931], [5.896, 2.732, 3.931], [3.93, 9.732, 3.931], [1.965, 8.293, 3.931], [3.93, 4.171, 3.931], [1.965, 2.732, 3.931], [7.85, 0.075, 5.87], [5.894, 6.905, 5.878], [7.858, 5.553, 5.944], [5.897, 1.404, 5.892], [3.923, 0.081, 5.871], [1.967, 6.909, 5.863], [3.938, 5.559, 5.908], [1.947, 1.405, 5.93], [3.924, 4.081, 7.885], [3.957, 9.769, 7.83], [7.809, 9.741, 7.822], [1.954, 8.442, 7.632], [0.02, 4.182, 8.026], [5.874, 8.274, 7.781], [5.947, 2.631, 7.9], [1.941, 2.642, 7.986], [3.58, 5.641, 9.764], [1.946, 7.224, 9.598], [3.922, 11.172, 9.815], [5.78, 6.909, 9.721], [0.13, 5.849, 9.933], [0.069, 10.962, 9.905], [1.954, 1.361, 10.024], [5.964, 1.317, 9.979], [5.75, 4.076, 10.726], [2.951, 4.359, 11.868], [5.677, 8.144, 11.7], [2.204, 8.254, 11.675], [3.987, 9.94, 11.965], [0.364, 4.778, 12.166], [0.012, 9.494, 12.069], [0.166, 1.736, 12.452], [3.921, 1.659, 12.732], [3.839, 6.651, 12.952], [6.046, 5.041, 14.52], [5.973, 9.838, 14.51], [2.028, 9.714, 14.513], [2.017, 4.865, 14.776], [6.073, 1.888, 14.792], [1.845, 1.683, 14.975], [0.061, 7.457, 15.502], [4.028, 7.419, 15.475], [4.017, 1.644, 16.157], [0.007, 2.703, 16.389], [4.002, 9.926, 16.827], [4.07, 5.337, 16.921], [0.035, 5.376, 17.048], [0.056, 9.683, 16.838], [5.907, 7.591, 17.978], [2.1, 7.593, 17.942], [6.028, 11.727, 18.278], [1.961, 11.729, 18.239], [5.976, 4.344, 19.188], [2.042, 4.366, 19.171], [0.087, 2.231, 20.075], [3.988, 2.248, 19.997], [0.071, 6.66, 20.455], [4.013, 6.512, 20.545], [0.077, 9.36, 19.332], [3.988, 9.507, 19.284], [0.06, 4.075, 21.649], [4.016, 4.079, 21.632], [0.059, 11.148, 21.055], [4.016, 11.22, 21.04], [5.97, 1.684, 22.857], [2.038, 1.66, 22.83], [5.978, 5.826, 23.109], [2.028, 5.838, 23.02], [5.934, 8.976, 21.697], [2.068, 9.005, 21.712]]}, "structure_relaxed_in_r2scan": {"lattice_angstrom": [[7.861, 0.0, 0.0], [0.0, 11.122, 0.0], [-3.845, -1.388, 39.588]], "species": ["Ge", "Ge", "Ge", "Ge", "Ge", "Ge", "Ge", "Ge", "Ge", "Ge", "Yb", "Yb", "Yb", "Yb", "Yb", "Yb", "Yb", "As", "As", "As", "As", "Ga", "Ga", "P", "P", "Ga", "Ga", "P", "Ga", "Ga", "P", "Ga", "Ga", "Ga", "Ga", "As", "As", "As", "As", "Ga", "P", "Ga", "P", "Ga", "P", "Ga", "P", "As", "Ga", "As", "Ga", "As", "Ga", "As", "Ga", "Ga", "P", "Ga", "P", "Ga", "P", "Ga", "P", "As", "Ga", "As", "Ga", "As", "Ga", "As", "Ga", "Ga", "P", "Ga", "P", "Ga", "P", "Ga", "P", "As", "Ga", "As", "Ga", "As", "Ga", "As", "Ga", "Ga", "P", "Ga", "P", "Ga", "P", "Ga", "P", "As", "As", "As", "Ga", "As", "Ga", "Ga", "Ga", "Ga", "P", "Ga", "P", "Ga", "Ga", "P", "P", "Yb", "Ga", "Ga", "Ga", "As", "As", "As", "Yb", "Yb", "As", "Yb", "Yb", "Yb", "Yb", "Ge", "Ge", "Ge", "Ge", "Ge", "Ge", "Ge", "Ge", "Ge", "Ge", "Yb", "Yb", "Yb", "Yb", "Yb", "Yb", "Ge", "Ge", "Ge", "Ge", "Ge", "Ge", "Ge", "Ge", "Ge", "Ge", "Yb", "Yb", "Yb", "Yb", "Yb", "Yb"], "cartesian_positions_angstrom": [[3.919, 5.279, -16.182], [0.01, 5.279, -16.196], [0.003, 9.41, -16.497], [3.917, 9.413, -16.542], [3.995, 1.005, -15.859], [-0.056, 0.989, -15.859], [1.968, 1.921, -14.698], [7.815, 7.454, -14.815], [3.971, 7.471, -14.835], [5.898, 1.903, -14.43], [5.901, 4.793, -14.183], [5.884, 10.015, -14.397], [1.967, 9.886, -14.327], [1.966, 5.143, -14.016], [0.213, 1.61, -12.404], [3.721, 1.617, -12.394], [5.887, 7.429, -12.248], [3.934, 4.606, -11.988], [0.009, 4.6, -11.982], [4.027, 9.768, -12.064], [7.758, 9.766, -12.066], [1.962, 8.486, -11.612], [5.902, 3.274, -11.547], [1.963, 1.356, -10.01], [5.894, 1.448, -9.927], [3.91, 11.054, -9.899], [0.016, 11.053, -9.902], [1.966, 7.015, -9.769], [3.953, 5.682, -9.788], [7.841, 5.683, -9.788], [5.897, 6.981, -9.61], [1.964, 2.633, -7.978], [5.895, 2.744, -7.891], [1.966, 8.345, -7.819], [5.896, 8.3, -7.74], [7.838, 9.755, -7.851], [3.954, 9.755, -7.849], [0.04, 4.129, -7.908], [3.889, 4.128, -7.908], [7.866, 0.077, -5.892], [5.895, 6.915, -5.842], [7.872, 5.578, -5.927], [5.896, 1.408, -5.905], [3.926, 0.078, -5.892], [1.965, 6.949, -5.893], [3.919, 5.578, -5.927], [1.965, 1.404, -5.914], [7.861, 9.732, -3.931], [5.896, 8.293, -3.931], [7.861, 4.171, -3.931], [5.896, 2.732, -3.931], [3.93, 9.732, -3.931], [1.965, 8.293, -3.931], [3.93, 4.171, -3.931], [1.965, 2.732, -3.931], [7.861, 0.049, -1.965], [5.896, 6.951, -1.965], [7.861, 5.61, -1.965], [5.896, 1.39, -1.965], [3.93, 0.049, -1.965], [1.965, 6.951, -1.965], [3.93, 5.61, -1.965], [1.965, 1.39, -1.965], [7.861, 9.732, 0.0], [5.896, 8.293, 0.0], [7.861, 4.171, 0.0], [5.896, 2.732, 0.0], [3.93, 9.732, 0.0], [1.965, 8.293, 0.0], [3.93, 4.171, 0.0], [1.965, 2.732, 0.0], [7.861, 0.049, 1.965], [5.896, 6.951, 1.965], [7.861, 5.61, 1.965], [5.896, 1.39, 1.965], [3.93, 0.049, 1.965], [1.965, 6.951, 1.965], [3.93, 5.61, 1.965], [1.965, 1.39, 1.965], [7.861, 9.732, 3.931], [5.896, 8.293, 3.931], [7.861, 4.171, 3.931], [5.896, 2.732, 3.931], [3.93, 9.732, 3.931], [1.965, 8.293, 3.931], [3.93, 4.171, 3.931], [1.965, 2.732, 3.931], [7.849, 0.072, 5.893], [5.897, 6.909, 5.883], [7.864, 5.559, 5.958], [5.899, 1.416, 5.918], [3.933, 0.075, 5.901], [1.97, 6.925, 5.884], [3.936, 5.559, 5.932], [1.954, 1.405, 5.941], [3.927, 4.095, 7.916], [3.965, 9.75, 7.866], [7.801, 9.741, 7.853], [1.95, 8.413, 7.717], [0.023, 4.165, 8.018], [5.882, 8.238, 7.828], [5.935, 2.656, 7.956], [1.951, 2.638, 8.015], [3.646, 5.631, 9.833], [1.93, 7.15, 9.669], [3.941, 11.144, 9.856], [5.813, 6.866, 9.766], [0.108, 5.743, 9.972], [0.047, 10.985, 9.932], [1.967, 1.354, 10.047], [5.939, 1.395, 10.038], [5.706, 4.081, 10.969], [2.879, 4.184, 11.854], [5.751, 8.116, 11.743], [2.204, 8.159, 11.761], [3.994, 9.861, 12.007], [0.358, 4.67, 12.222], [0.039, 9.56, 12.081], [0.178, 1.696, 12.371], [3.908, 1.545, 12.549], [3.95, 6.43, 12.954], [6.069, 5.113, 14.66], [5.975, 9.834, 14.348], [2.026, 9.756, 14.364], [2.024, 4.982, 14.758], [6.011, 1.953, 14.414], [1.952, 1.778, 14.651], [0.092, 7.493, 15.251], [4.002, 7.505, 15.334], [4.068, 1.435, 15.863], [-0.003, 2.424, 16.066], [4.018, 9.91, 16.497], [4.037, 5.55, 16.935], [0.085, 5.56, 16.928], [0.064, 9.747, 16.508], [5.978, 7.705, 17.639], [2.046, 7.71, 17.642], [6.019, 11.624, 18.013], [1.989, 11.651, 17.93], [6.012, 4.301, 18.721], [2.026, 4.357, 18.769], [0.099, 2.177, 19.533], [4.0, 2.225, 19.398], [0.081, 6.735, 19.897], [4.018, 6.625, 19.81], [0.094, 9.425, 18.967], [3.99, 9.477, 18.916], [0.072, 4.177, 20.968], [4.029, 4.159, 20.941], [0.042, 11.191, 20.785], [4.029, 11.255, 20.688], [5.973, 1.936, 22.098], [2.052, 1.878, 22.118], [5.975, 5.892, 22.299], [2.056, 5.915, 22.233], [5.936, 8.975, 21.051], [2.072, 9.103, 21.144]]}}], "notes_on_the_results": {"notes": ["in the cell part of the thin contact has sheared or left its crystal's sites, and the interface energy includes what that gained", "in its cell the two crystals have mixed, so the interface isn't abrupt: the barrier there is that of the mixed layer found, and not of the contact's own crystal and face, and the interface energy includes the heat of that reaction, as far as this thin cell and short search let it go", "the search could add or remove atoms at the chemical potentials given, as if from a reservoir, and the interface energy includes what that gained; had the two crystals been their only source, with pure elements left over or the alloy's proportions shifted, the same cells would give 0.61 J/m², or less if those elements reacted in turn", "the learned potential has this contact's own cell up to 6% from r²SCAN's, so its choice of cells is less sure"]}, "run_times": ["structure search with the learned potential PET-MAD (157 atoms): 960 s on 16 vCPUs (AMD EPYC).", "r²SCAN relaxation of a contact's cell in our DFT code (157 atoms): 224 s on 32 vCPUs (AMD EPYC).", "r²SCAN single point of a contact's cell in our DFT code (157 atoms): 182 s on 32 vCPUs (Intel Xeon).", "r²SCAN single point of the bulk semiconductor in our DFT code (4 atoms): 4 s on 16 vCPUs (AMD EPYC).", "r²SCAN single points of the bulk references in our DFT code, 5 runs (2 to 8 atoms): 4 to 13 s each on 8 vCPUs (AMD EPYC, Intel Xeon).", "r²SCAN single points of the bulk references in our DFT code, 2 runs (1 to 2 atoms): 3 to 5 s each on 16 vCPUs (AMD EPYC).", "r²SCAN relaxation of the bulk contact, strained and unstrained, in our DFT code (8 atoms): 126 s on 4 vCPUs (AMD EPYC)."]}